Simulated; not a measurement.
{"formula": "KLiZnH4", "space_group": "P6_3", "property": "Bader charges", "method": {"name": "r²SCAN, with Bader's analysis of the density", "program": "our DFT code", "known_error": "In our tests on over 100 crystals, our DFT code's and VASP's mean charges of an element differed by 0.01 e in the median, and by about 0.3 e at most, in perchlorates, where our DFT code's match a calculation with all the electrons."}, "notes": ["A Bader charge is not an oxidation state: in a salt it's usually smaller, and in an alloy it also counts how the atoms share the space.", "Our own script averages the atoms' charges, and gives any maximum of the density on a bond between two like atoms of a non-metal or metalloid to those atoms.", "The remaining notes are on the crystal's structure and ground state.", "The gap in r²SCAN is typically 20 to 30% too narrow, by our tests."], "structure": {"cell": {"a": 5.119, "c": 8.737}, "sites": [["K", "2a", 0, 0, 0], ["Li", "2b", "1/3", "2/3", 0.2018], ["Zn", "2b", "1/3", "2/3", 0.8017], ["H", "2b", "1/3", "2/3", 0.99], ["H", "6c", 0.0302, 0.6683, 0.7467]], "relaxed_in": "r²SCAN", "starting_structure": "a calculated one, made by putting other elements into a structure from the Materials Project or the Crystallography Open Database and relaxing it with the learned potential PET-OMat"}, "values": {"mean_charges_e": {"K": 0.83, "Li": 0.88, "Zn": 0.66, "H": -0.59}, "mean_basin_volumes_Å3": {"K": 22.0, "Li": 3.9, "Zn": 17.9, "H": 13.3}}, "ground_state": {"method": "r²SCAN", "program": "our DFT code", "energy_above_hull_meV_per_atom": 0, "magnetic_order": "none"}, "notes_on_the_results": {"notes": ["The basins leave out 2% of the cell, where the density is under 0.001 electrons per bohr³."]}, "run_times": {"this_property": ["Our DFT code, r²SCAN single point with Bader charges (14 atoms, 320 k-points): 24 s on 4 vCPUs (Intel Xeon)."]}}